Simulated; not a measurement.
{"formula": "MoMnAs2", "space_group": "Pmn2_1", "property": "magnetocrystalline anisotropy and orbital moments", "method": {"name": "r²SCAN with spin–orbit coupling, in the projected form, by second variation, summed by tetrahedra, without the spins' canting", "program": "dft", "known_error": "On 20 ferromagnetic metals in our tests, given their measured structures and orders, it had the measured easy direction for 16 and the anisotropy constant within a factor of two for 10, but another order can reverse its sign. r²SCAN has no unique form for spins that can tilt. On 60 random magnets with small cells, in the DFT code but with smearing, older PAW data and coarser k-meshes, the spin–orbit part in its multicollinear form, which we trust less, differed from the projected form's by a median of 21%, and had the other sign for 6."}, "notes": ["The anisotropy field is 2K/M, the magnetic hardness is √(K/μ₀M²), and the bound on the energy product is for a coercivity as large as that field.", "The anisotropy is for 0 K, and includes the dipolar energy. We haven't tested the orbital moments against measurements.", "An element's sites are numbered as they come in the structure.", "The remaining notes are on the crystal's structure and ground state.", "r²SCAN can give a metal moments that are too large, or that the real one lacks, and can choose the wrong order."], "values": {"anisotropy_constant_MJ_per_m3": 1.01, "anisotropy_energy_meV_per_magnetic_atom": 0.41, "easy_axis": "a", "hard_axis": "b", "direction_is_clear_of_the_k_point_error": true, "anisotropy_field_T": 4.6, "magnetic_hardness_parameter": 2.04, "bound_on_the_energy_product_kJ_per_m3": 61, "spin_magnetisation_T": 0.55, "orbital_moments_μB": {"spins along a": {"Mn": 0.035, "As1": 0.003, "As2": 0.002}, "spins along c": {"Mn": 0.033, "As1": 0.003, "As2": 0.001}}}, "structure": {"cell": {"a": 3.41, "b": 5.903, "c": 6.403}, "sites": [["Mo", "2a", 0, 0.2467, 0], ["Mn", "2a", 0, 0.7465, 0.1139], ["As", "2a", 0, 0.0524, 0.3806], ["As", "2a", 0, 0.5506, 0.733]], "relaxed_in": "r²SCAN", "starting_structure": "a calculated one from the Materials Project"}, "ground_state": {"method": "r²SCAN", "program": "dft", "energy_above_hull_meV_per_atom": 34, "magnetic_order": "ferromagnetic"}, "notes_on_the_results": {"notes": ["Spin–orbit coupling is added to the collinear state by second variation. In r²SCAN the spin moments within atomic spheres are Mo −0.12, Mn 3.39, As1 −0.10, As2 −0.09 μB.", "The easiest direction is a. Spins along c cost 0.41 meV per magnetic atom more, and along b, the hardest, 0.50. The barrier between the first two is K = 1.01 MJ/m³, to within about 0.05 from the k-points and how they are summed.", "In meV per magnetic atom, the energy along c less that along a is made of +0.370 from spin–orbit coupling in second variation with smearing, +0.009 from removing the smearing and +0.029 from the dipolar fields between the atoms (without a sample's shape). Half the change in each element's spin–orbit energy is Mo +0.284, Mn +0.030, As +0.045. That splits what two elements cause together equally between them, and would add up to the first part if second order were exact.", "Orbital moments are means over a site's atoms, projected on orthogonalised (Löwdin) atomic orbitals, in second variation, and positive where parallel to the atom's spin.", "The dipolar part is summed over the spin density of the run without spin–orbit coupling. It leaves out each atom's field on itself, taking an atom to be all the points that lie nearest to it. With touching spheres as the atoms, it would be +0.030 meV per magnetic atom, in place of +0.029.", "In its projected form, r²SCAN sees the spin density only along the direction that is being tested, so a tilt of the spins away from that direction has no exchange field. Symmetry lets the spins cant when they lie along some of these directions. The projected form leaves out the energy of that canting, which can exceed the whole anisotropy, and reverse its sign.", "The finest k-mesh has 10,206 points. The directions' energies are summed on it by tetrahedra, which have no smearing but converge more slowly with the k-mesh. The density, the spin and orbital moments and the elements' shares have a Gaussian smearing of 0.1 eV. The PAW data and the cutoff, of 528 eV, are the defaults of the DFT code."]}, "run_times": {"this_property": ["r²SCAN single point (8 atoms, 378 k-points, spin-polarised): 44 s on 4 vCPUs (Intel Xeon).", "NumPy and SciPy, dipolar sum over the spin density: 3 s on 4 vCPUs (Intel Xeon).", "r²SCAN single point with force-theorem magnetic anisotropy, continued from the converged state, 2 runs (8 atoms, 378 k-points, spin-polarised): 5.3 min (3,024-point k-mesh for the non-self-consistent bands) and 17 min (10,206-point k-mesh for the non-self-consistent bands) on 4 vCPUs (Intel Xeon).", "Together these used 93 vCPU-minutes."]}}